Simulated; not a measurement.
{"formula": "Li3N", "space_group": "P6/mmm", "property": "large polarons", "method": {"name": "r²SCAN, by Fröhlich's model and Feynman's solution of it, from the band masses, the Born charges and the vibrations at Γ", "program": "dft", "known_error": "In our tests on six simple semiconductors and halides, the electrons' coupling lay within 20% of the value that follows from measurements in five (listed by Devreese, arXiv:cond-mat/0004497) and was half of it in CuCl (whose measured phonon we took from memory), and holes, edges of d or f bands and compounds of Pb, Bi or Po weren't tested."}, "notes": ["Masses are in electron masses, at the polar phonons' energy from each band edge, and α is the Fröhlich coupling. The model leaves out short-range forces, which can trap a carrier whatever its α.", "The remaining notes are on the crystal's structure and ground state.", "The gap in r²SCAN is typically 20 to 30% too narrow, by our tests."], "caution": "Some of these results are doubtful; see the notes after them.", "structure": {"cell": {"a": 3.61, "c": 3.856}, "sites": [["Li", "1a", 0, 0, 0], ["Li", "2d", "1/3", "2/3", 0.5], ["N", "1b", 0, 0, 0.5]], "relaxed_in": "r²SCAN", "starting_structure": "a measured one from the Crystallography Open Database"}, "values": {"electron_frohlich_coupling": null, "electron_polaron_binding_meV": null, "electron_polaron_mass_m_e": null, "hole_frohlich_coupling": null, "hole_polaron_binding_meV": null, "hole_polaron_mass_m_e": null, "mean_longitudinal_polar_phonon_meV": null}, "ground_state": {"method": "r²SCAN", "program": "dft", "energy_above_hull_meV_per_atom": 0, "magnetic_order": "none"}, "notes_on_the_results": {"notes": ["A vibration at Γ is too near zero to tell whether the crystal would distort. It lies at 31i cm⁻¹, and its kinetic energy is 100% Li.", "ε∞ is 5.12. What follows is for the undistorted crystal, and leaves out any vibration that stays imaginary with the long wave's own field. By the others, 1/ε∞ − 1/ε₀, as a mean over directions, is 0.0906. The longitudinal polar modes that screen most lie between 58 and 90 meV. Of all this, only ε∞ counts as a value.", "Electrons, at Γ: the conductivity mass is 0.35, and α uses ⟨√m⟩² = 0.35. Summed over the polar modes, α is 0.75, and with a mean phonon of 71 meV the length √(ħ/2mω) is 12.4 Å. The polaron is bound by 53.7 meV, and its mass is 0.40. Another valley at L, 0.10 eV further from the gap, is left out. None of these numbers for the electrons counts as a value, since the crystal may distort.", "Holes, at A: the conductivity mass is 1.5, and α uses ⟨√m⟩² = 1.6, over 2 bands. Summed over the polar modes, α is 1.53, and with a mean phonon of 71 meV the length √(ħ/2mω) is 5.8 Å. That is only a few atomic spacings, so the model's values are rough. The polaron is bound by 112 meV, and its mass is 2.1. With the band's anisotropy, the coupling is taken to add to the polaron's mass as α = 1.81 would in a round band. The bands' mixing, which is left out, would make the polaron heavier. By direction and band, the masses run from about 0.82 to 4.8 or more, so one mass stands for them only roughly. None of these numbers for the holes counts as a value, since the crystal may distort.", "With so narrow a calculated gap, ε∞ and a light band's mass can be far off, and the polarons' values with them."]}, "run_times": {"this_property": ["r²SCAN DFPT Γ-point phonons, permittivity and Born charges with their ground state (4 atoms, 448 k-points, further k-points of its own for the field's response): 12 s on 4 vCPUs (AMD EPYC).", "r²SCAN single point with band energies, 5 runs (4 atoms, 294 k-points): from 3 s to 4 s (both of those: bands at 14 k-points) on 4 vCPUs (AMD EPYC), summing to 19 s.", "Together these used 2.1 vCPU-minutes."]}}